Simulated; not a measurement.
{"formula": "C24H24O18Yb2", "space_group": "P-1", "property": "magnetic ground state among collinear orders", "method": {"name": "r²SCAN+rVV10", "program": "dft", "known_error": "On compounds of Ce, Yb and the actinides in our tests, it told rightly whether a magnet has a net moment or is an antiferromagnet in 29 of 41, and gave moments to 30 of 43 that have no magnetic order. Its competing phases and elements may have used any of our builds. Put on one zero, their energies agreed within 0.13 meV per atom in nine of ten, but about one magnetic run in fifty ended in another state."}, "notes": ["The formula unit of a net moment is YbH₁₂C₁₂O₉.", "The moments are spins alone, and a site's is that within a sphere whose radius is about 0.4 of its atom's shortest bond.", "The values with spin–orbit coupling rest on a further run, with no atom moved and the spins started along c. All the others leave it out.", "r²SCAN binds trivalent Yb too weakly, by about 0.6 eV for each Yb atom beyond its usual error, and divalent YbCl₂ by 0.4, in our tests against measurement. It also puts Yb's filled 4f levels too high, which narrows the gap of a compound of divalent Yb or closes it.", "This is the lowest state found from 17 collinear starts.", "Beside the open 4f shell of trivalent Ce, Eu or Yb, the gap in r²SCAN+rVV10 usually opens at the 4f levels, and was 4 to 8 times too narrow in our tests on five oxides."], "caution": "Some of these results are doubtful; see the notes after them.", "values": {"magnetic_order": "ferromagnetic", "kind_of_order_is_decided_in_this_method": false, "net_moment_μB_per_formula_unit": 1.0, "magnetisation_T": 0.035, "site_moments_μB": {"Yb": 0.95}, "with_spin_orbit": {"sizes_of_spin_moments_μB": {"Yb": 0.87}, "net_spin_moment_μB_per_formula_unit": 0.91}, "without_it_on_the_same_k_points": {"sizes_of_spin_moments_μB": {"Yb": 0.95}, "net_spin_moment_μB_per_formula_unit": 1.0}}, "structure": {"cell": {"a": 7.87, "b": 9.044, "c": 10.423, "alpha": 71.35, "beta": 72.39, "gamma": 75.39}, "sites": [["Yb", "2i", 0.2342, 0.1994, 0.4959], ["H", "2i", 0.0243, 0.4545, 0.6262], ["H", "2i", 0.1166, 0.7446, 0.8479], ["H", "2i", 0.0579, 1.0055, 0.1715], ["H", "2i", 0.1007, 0.8864, 0.6146], ["H", "2i", 0.2041, 0.6089, 0.0724], ["H", "2i", 0.1568, 0.1133, 0.9129], ["H", "2i", 0.2042, 0.5129, 0.5275], ["H", "2i", 0.3127, 0.8461, 0.5877], ["H", "2i", 0.3881, 0.2622, 0.0983], ["H", "2i", 0.4632, 0.6652, 0.4928], ["H", "2i", 0.4644, 0.4399, 0.3781], ["H", "2i", 0.5262, 0.6414, 0.1602], ["C", "2i", 0.0654, 0.638, 0.9149], ["C", "2i", 0.0494, 0.4243, 0.1254], ["C", "2i", 0.1144, 0.5626, 0.04], ["C", "2i", 0.1064, 0.3438, 0.2578], ["C", "2i", 0.1806, 0.9497, 0.1113], ["C", "2i", 0.2183, 0.7481, 0.3338], ["C", "2i", 0.2343, 1.0084, 0.9679], ["C", "2i", 0.2846, 0.8167, 0.181], ["C", "2i", 0.389, 0.9303, 0.8919], ["C", "2i", 0.4438, 0.743, 0.1058], ["C", "2i", 0.4388, 0.9863, 0.7362], ["C", "2i", 0.4929, 0.7975, 0.9617], ["O", "2i", 0.0555, 0.794, 0.3896], ["O", "2i", 0.0798, 0.2047, 0.3246], ["O", "2i", 0.1513, 0.4181, 0.5879], ["O", "2i", 0.1854, 0.4161, 0.3034], ["O", "2i", 0.2113, 0.9333, 0.5806], ["O", "2i", 0.3248, 0.6436, 0.3997], ["O", "2i", 0.3562, 0.1186, 0.6798], ["O", "2i", 0.444, 0.1026, 0.3309], ["O", "2i", 0.4933, 0.3299, 0.4298]], "relaxed_in": "r²SCAN+rVV10", "starting_structure": "a measured one from the Crystallography Open Database"}, "ground_state": {"method": "r²SCAN+rVV10", "program": "dft", "energy_above_hull_meV_per_atom": 126}, "notes_on_the_results": {"notes": ["The lowest orders that were compared lie within 1 meV per magnetic atom of each other, so in this method the crystal would order only below about 10 K, if at all, unless other pairs of spins couple more strongly.", "Its volume ends 5% smaller than in the measured structure from which it began. The calculation leaves out thermal and zero-point expansion.", "The magnetic order is undecided, since the lowest states are too close to rank with confidence. One of them has opposed spins and no net moment, and the values are for another."]}}